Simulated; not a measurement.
{"formula": "YCuO3", "space_group": "Pbcm", "property": "electric field gradients and quadrupole couplings", "method": {"name": "r²SCAN", "program": "dft", "known_error": "In our tests on 74 crystals, 83 quadrupole couplings of various elements lay typically 10% from the measured ones, and within 25% four times in five, though small ones can be far off."}, "notes": ["The gradients are for atoms at rest. Vzz is the tensor's principal value of largest size. A coupling is the size of eQVzz/h, for the isotope's tabulated quadrupole moment Q (Stone, IAEA, INDC(NDS)-0833, 2021). A site's number counts its element's sites in the structure's order.", "The remaining notes are on the crystal's structure and ground state.", "In our tests on oxides and fluorides of Cu or Ag that is beyond divalent, the gap in r²SCAN was typically 45 to 65% narrower than HSE06's, which may itself be too wide."], "caution": "Some of these results are doubtful; see the notes after them.", "values": {"sites": {"Y": {"Vzz_1e21_V_per_m2": -3.34, "asymmetry": 0.64}, "Cu": {"Vzz_1e21_V_per_m2": -9.39, "asymmetry": 0.05, "Vzz_axis": "at 86° to its shortest bond (to O)", "isotope": "63Cu", "quadrupole_coupling_size_MHz": 49.9, "highest_NQR_line_MHz": 25.0}, "O1": {"Vzz_1e21_V_per_m2": -10.2, "asymmetry": 0.9, "isotope": "17O", "quadrupole_coupling_size_MHz": 6.29, "highest_NQR_line_MHz": 1.69}, "O2": {"Vzz_1e21_V_per_m2": 11.9, "asymmetry": 0.2, "isotope": "17O", "quadrupole_coupling_size_MHz": 7.38, "highest_NQR_line_MHz": 2.2}}}, "structure": {"cell": {"a": 3.749, "b": 12.205, "c": 5.274}, "sites": [["Y", "4d", 0.2439, 0.0823, 0.25], ["Cu", "4d", 0.4154, 0.8266, 0.25], ["O", "4c", 0.3446, 0.25, 0], ["O", "8e", 0.2454, 0.5815, 0.5113]], "relaxed_in": "r²SCAN", "starting_structure": "a calculated one from the Alexandria database"}, "ground_state": {"method": "r²SCAN", "program": "dft", "energy_above_hull_meV_per_atom": 8, "magnetic_order": "none"}, "notes_on_the_results": {"notes": ["By Löwdin's projections, Cu's d orbitals hold 9.16 electrons, and dxy + dx²−y² − (dxz + dyz)/2 − dz² is −0.66, with z along the axis of Vzz. These counts move charge from anions to cations, so they compare only between sites with like neighbours, and to about 0.03 electron. A positive imbalance makes Vzz more positive, but uneven p orbitals, which aren't counted, often outweigh it.", "Where the asymmetry is near 1, Vzz's sign and axis say little.", "The remaining notes are on the crystal's structure and ground state.", "Only estimates put some other structures of this formula higher, so one may still be lower. They rest partly on a stored DFT result in the DFT code's r²SCAN+rVV10, shifted by a fit to the scale of the DFT code's r²SCAN, and partly on structures that a learned potential relaxed, and DFT didn't."]}, "run_times": {"this_property": ["r²SCAN single point with electric field gradients (20 atoms, 180 k-points): 29 s on 4 vCPUs (AMD EPYC).", "r²SCAN single point (20 atoms, 180 k-points): 17 s on 4 vCPUs (AMD EPYC).", "Together these used 3.1 vCPU-minutes."]}}